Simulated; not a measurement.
{"formula": "Lu2S2BrCl", "space_group": "Pmm2", "property": "spin–orbit splittings at the band edges", "method": {"name": "r²SCAN with spin–orbit coupling", "program": "dft", "known_error": "In our tests on 11 semiconductors with no atom heavier than tellurium, r²SCAN's split-off energies were typically 5% under the measured ones (in Carrier and Wei, arXiv:cond-mat/0403409), while its gaps are usually too narrow, and its spin splittings have had only one test against measurement (Sakano et al., arXiv:1205.3005)."}, "notes": ["The bands, and so the gap, were made self-consistent with spin–orbit coupling, with no atom moved.", "The remaining notes are on the crystal's structure and ground state.", "The gap in r²SCAN+rVV10 is typically 20 to 30% too narrow, by our tests."], "caution": "Some of these results are doubtful; see the notes after them.", "values": {"r²SCAN_gap_without_the_coupling_eV": 3.18, "r²SCAN_gap_with_the_coupling_eV": 3.11, "valence_top_at": "Γ", "conduction_bottom_at": "Γ", "valence_spin_splitting_meV": 0, "valence_spin_splitting_coefficient_α_eV_Å": "under 0.05", "conduction_spin_splitting_meV": 0, "conduction_spin_splitting_coefficient_α_eV_Å": "under 0.05"}, "structure": {"cell": {"a": 3.894, "b": 5.257, "c": 7.699}, "sites": [["Lu", "1a", 0, 0, 0], ["Lu", "1d", 0.5, 0.5, 0.2841], ["S", "1b", 0, 0.5, 0.0463], ["S", "1c", 0.5, 0, 0.2403], ["Br", "1b", 0, 0.5, 0.5349], ["Cl", "1c", 0.5, 0, 0.7761]], "relaxed_in": "r²SCAN+rVV10", "starting_structure": "a calculated one, made by putting other elements into a structure from the Materials Project or the Crystallography Open Database and relaxing it with the learned potential PET-OMat"}, "ground_state": {"method": "r²SCAN+rVV10", "program": "dft", "energy_above_hull_meV_per_atom": 1, "magnetic_order": "none"}, "notes_on_the_results": {"notes": ["Without the coupling, the valence edge at Γ has three levels within 317 meV. With it, the second pair of levels there lies 94 meV lower than the first, and the third 386 meV lower. The closest fit to one threefold level has a split-off energy of 166 meV. That doesn't count as a value, since levels so far apart may be unrelated, and fit by chance.", "Without the coupling, the conduction edge isn't a threefold level that lies clear of the other bands, so it gets no split-off energy.", "Spins at the valence edge: the band's two branches lie within 1 meV of each other. Near Γ they have no splitting that is linear in k, or one with a coefficient under 0.05 eV Å. The fit gives about 0.006, which is too small to be resolved here.", "Spins at the conduction edge: the band's two branches lie within 1 meV of each other. Near Γ they have no splitting that is linear in k, or one with a coefficient under 0.05 eV Å. The fit gives about 0.009, which is too small to be resolved here.", "The remaining notes are on the crystal's structure and ground state.", "The crystal's relaxation moved far from the starting structure."]}, "run_times": {"this_property": ["r²SCAN single point, 2 runs (6 atoms): 8 s (60 k-points) and 18 s (240 k-points) on 4 vCPUs (AMD EPYC).", "r²SCAN single point with band energies, 2 runs (6 atoms, 60 k-points): 11 s (bands at 9 k-points) and 20 s (bands at 87 k-points) on 4 vCPUs (AMD EPYC).", "r²SCAN+SOC single point with band energies (6 atoms, 60 k-points, with a search for the band edges over many further k-points): 11 s on 16 vCPUs (AMD EPYC).", "Together these used 6.7 vCPU-minutes."]}}